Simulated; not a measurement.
{"material": "amorphous SiO₂/largely crystalline HfO₂ with an oxide layer of 75% Sr and 25% Ho", "family": "dipole layers between amorphous silica and largely crystalline hafnia", "design": {"dopant": "Sr", "codopant": "Ho", "share": 25}, "added_cations_1e14_per_cm2": {"Ho": 1.81, "Sr": 5.44}, "method": "Learned potentials made this structure. NEP89 quenched the two films, and PET-MAD relaxed them, and then, with every mass set to 25 u, melted the middle of the stack at 5000 K, held it at 3200 K for 4.5 ps, cooled it to 1400 K in 9 ps and then to 100 K, and relaxed it. r²SCAN in our DFT code at 500 eV (PAW, Γ point, dipole correction) then relaxed it for up to 12 steps, towards 0.12 eV/Å. Atoms tagged 0 stayed where the potentials put them, and those tagged 2 moved as one body. The undoped stacks' and crystalline oxides' values were calculated beforehand in our DFT code, with the same PAW files. A threshold shift is the vacuum step of a blank, which is the same stack with a layer of HfO₂, less this stack's. The learned potential is poor for open 4f shells, so it melted Y in place of Ho, and only the DFT relaxation tells the two apart. There Ho is trivalent, with its 4f electrons held in the core, so their levels are left out of the gap.", "check_against_measurements": "This method missed its check: for six elements, differences between mean shifts were 0.32 V off, where 0.25 was allowed and predicting no change gives 0.44. That supports a large change's direction, and not its size. The other quantities are unchecked. No measured shift was compared for Ho. Measured with Sr alone, in other stacks: the most negative of five caps of unknown dose (Kirsch et al., Applied Physics Letters, 2008), whose shifts were 0.25 to 0.6 V in size (Sivasubramani et al., VLSI Symposium 2007).", "limits": "There is no silicon channel, gate metal or fixed charge, and the layer was put at the interface by hand. The potentials have no explicit long-range electrostatics. PET-MAD's energies favour large dipoles more than r²SCAN's do, so it probably exaggerates differences between layers. The slab's free faces can set its gap. The melt's height is fixed by an assumed volume for each oxide, which the added thickness mostly repeats.", "note": "This is one small glass. Its step scatters from glass to glass by 0.6 to 1.2 V, depending on the layer, so only the mean of many is a prediction. A state's shares are as our DFT code divides it among the atoms, and another division would give other shares.", "caution": "Some of these results are doubtful; see the notes after them.", "zero_of_the_shifts": "The blank only adds HfO₂ to HfO₂, which should shift nothing, yet its vacuum step lies 0.26 ± 0.05 V from that of the stack with no layer, for an unknown cause. So the zero of these shifts is unsure by about that much, and those from the blank were mostly more negative than the measured ones.", "threshold_shift_of_all_cells_V": {"mean": -0.954, "standard_error": 0.081, "cells": 128, "mean_from_the_stack_with_no_layer": -0.689}, "r2SCAN": {"vacuum_step_hafnia_less_silica_eV": 0.661, "slab_gap_eV": 2.908, "highest_filled_state_shares": {"Si": 0.02, "O": 0.96, "Hf": 0.0, "Sr": 0.01, "Ho": 0.01}, "lowest_empty_state_shares": {"Si": 0.21, "O": 0.7, "Hf": 0.0, "Sr": 0.07, "Ho": 0.01}, "threshold_shift_V": -2.205, "largest_force_left_eV_per_angstrom": 0.59, "dopants": {"Ho": {"effective_coordination_number": 5.21, "oxygen_bond_angstrom": 2.267, "share_of_its_oxygens_on_Si": 0.73, "share_of_its_oxygens_on_Hf": 0.36}, "Sr": {"effective_coordination_number": 5.19, "oxygen_bond_angstrom": 2.539, "share_of_its_oxygens_on_Si": 0.62, "share_of_its_oxygens_on_Hf": 0.52}}, "Si_O_Si_bridges": 39, "oxygens_on_one_Si": 18, "O_O_bonds": 0}, "structure_from_the_learned_potentials": {"cell_angstrom": [10.5, 10.5, 29.0], "elements": "Si O Si Si Si O O O O Si O O Si O O O O O Si O O Si O O Si Si O Si O Si O O O O Si O O Si O Si O O O Si Si O Si Si Si O Si O O O Si O O O O O O O O Si O O O O O Si O O Hf O Hf O O O O O O Hf O O O Hf Hf O Hf O O Hf Hf Hf O O Hf O Hf O O Hf Hf Hf O Hf O O O Hf O O Hf Hf Hf O O O O O O Hf O O Hf O O O O O O O O O O Hf O O Hf Hf O O O O Sr Ho Ho O Sr O O O O O Sr Sr O O Sr O Sr", "tags": "00001001110001000001110011011001110110111000011011000011100110111100100022121212221221212222211121112112212222112212212112211122222111111211111111111111111111111", "positions_angstrom": [[8.664, 9.329, 6.235], [10.185, 8.838, 6.174], [7.684, 6.596, 6.088], [7.259, 2.282, 8.514], [8.977, 8.54, 11.257], [2.057, 10.131, 6.156], [5.978, 1.662, 7.72], [3.766, 7.739, 12.258], [3.387, 7.736, 9.794], [2.771, 2.353, 9.128], [9.453, 3.037, 5.241], [3.985, 9.291, 7.631], [4.941, 5.082, 6.261], [10.376, 0.231, 9.515], [10.035, 4.465, 7.49], [1.264, 8.725, 8.219], [8.048, 9.364, 7.755], [1.68, 3.224, 8.287], [7.469, 8.053, 8.554], [5.326, 0.488, 14.946], [4.917, 9.465, 10.243], [2.229, 0.578, 11.695], [6.226, 5.941, 5.745], [8.746, 0.332, 5.624], [5.253, 4.422, 9.276], [3.592, 8.892, 11.13], [8.416, 2.32, 7.398], [9.226, 0.935, 10.492], [4.096, 3.257, 9.365], [5.539, 1.998, 6.174], [4.389, 0.881, 5.904], [3.939, 8.174, 14.823], [10.412, 8.293, 10.502], [7.849, 1.394, 9.72], [3.386, 0.126, 6.945], [2.373, 1.828, 10.635], [0.516, 5.067, 9.867], [2.026, 5.938, 6.108], [8.655, 10.147, 11.355], [6.788, 1.23, 14.829], [6.797, 3.749, 9.023], [6.88, 1.986, 5.251], [7.811, 8.13, 5.486], [4.512, 8.522, 8.932], [0.859, 4.606, 8.404], [9.802, 2.184, 11.272], [9.89, 3.349, 12.53], [1.22, 8.806, 6.598], [4.667, 7.339, 13.689], [5.38, 5.147, 10.67], [9.922, 4.499, 5.861], [8.8, 5.603, 5.466], [1.813, 5.718, 7.709], [5.887, 7.891, 8.413], [0.661, 7.371, 16.28], [0.75, 4.185, 12.515], [7.423, 1.918, 16.126], [4.932, 5.23, 7.864], [3.539, 5.602, 5.642], [2.062, 9.709, 10.575], [3.632, 10.329, 12.14], [0.9, 5.006, 5.345], [7.811, 0.056, 14.259], [0.75, 9.351, 9.609], [7.944, 7.904, 10.09], [1.725, 8.591, 16.41], [4.967, 3.49, 5.95], [1.839, 7.519, 5.855], [10.026, 7.653, 15.193], [8.409, 1.913, 5.827], [7.998, 6.759, 7.702], [3.024, 1.074, 8.189], [6.151, 5.33, 22.233], [7.263, 3.58, 21.943], [4.574, 0.097, 19.586], [9.984, 0.077, 21.745], [0.655, 3.475, 17.938], [7.594, 1.831, 23.757], [7.641, 8.13, 16.448], [4.785, 1.827, 23.709], [9.983, 3.573, 21.741], [3.487, 0.077, 23.332], [2.894, 6.903, 18.581], [2.015, 0.076, 21.94], [7.265, 0.082, 21.943], [1.938, 8.834, 18.539], [0.9, 1.827, 22.222], [5.452, 5.347, 20.025], [0.901, 8.827, 22.225], [2.343, 8.828, 23.755], [2.342, 1.83, 23.748], [8.739, 3.577, 23.33], [0.901, 5.326, 22.223], [9.721, 3.553, 19.496], [8.578, 3.47, 17.829], [8.652, 5.446, 19.49], [6.152, 8.831, 22.231], [5.774, 7.403, 18.073], [9.728, 7.053, 19.713], [8.473, 0.111, 17.996], [4.735, 0.08, 21.749], [4.636, 7.244, 19.643], [1.754, 5.279, 18.175], [8.738, 0.079, 23.332], [7.596, 5.328, 23.759], [1.874, 1.712, 18.099], [10.037, 1.828, 23.701], [4.786, 5.329, 23.708], [2.013, 7.077, 21.941], [6.149, 1.83, 22.232], [1.204, 5.816, 16.244], [3.382, 1.77, 19.518], [3.488, 7.076, 23.333], [3.485, 3.577, 23.332], [9.728, 0.13, 19.602], [9.982, 7.076, 21.741], [4.785, 8.827, 23.705], [3.268, 10.287, 17.907], [2.342, 5.327, 23.754], [0.698, 0.038, 18.234], [5.905, 1.772, 20.107], [8.741, 7.078, 23.333], [7.595, 8.834, 23.759], [0.601, 1.851, 20.023], [4.687, 3.439, 19.574], [3.208, 4.046, 18.34], [4.734, 7.078, 21.748], [10.037, 5.325, 23.698], [4.734, 3.577, 21.75], [2.014, 3.579, 21.937], [10.037, 8.822, 23.701], [7.717, 5.625, 14.877], [0.614, 8.79, 20.13], [5.932, 8.908, 20.105], [3.39, 8.924, 19.978], [7.102, 9.008, 18.155], [0.733, 5.343, 19.977], [7.263, 7.081, 21.948], [7.275, 1.867, 18.147], [8.009, 7.576, 14.61], [1.992, 1.347, 16.166], [8.59, 1.874, 19.815], [5.845, 3.325, 18.015], [8.564, 8.646, 19.557], [8.668, 5.29, 10.065], [3.5, 10.139, 15.703], [6.605, 4.478, 13.265], [0.22, 7.309, 17.932], [10.218, 0.445, 14.749], [6.508, 2.384, 13.653], [9.662, 2.619, 13.951], [5.898, 0.132, 18.03], [8.801, 7.809, 12.622], [1.149, 0.546, 12.801], [6.958, 5.38, 17.557], [2.608, 5.331, 11.63], [4.704, 5.714, 13.591], [8.537, 4.282, 12.174], [9.83, 4.084, 15.74], [6.222, 7.887, 13.518], [6.168, 10.252, 12.524]]}, "structure_after_r2SCAN": {"cell_angstrom": [10.5, 10.5, 29.0], "elements": "Si O Si Si Si O O O O Si O O Si O O O O O Si O O Si O O Si Si O Si O Si O O O O Si O O Si O Si O O O Si Si O Si Si Si O Si O O O Si O O O O O O O O Si O O O O O Si O O Hf O Hf O O O O O O Hf O O O Hf Hf O Hf O O Hf Hf Hf O O Hf O Hf O O Hf Hf Hf O Hf O O O Hf O O Hf Hf Hf O O O O O O Hf O O Hf O O O O O O O O O O Hf O O Hf Hf O O O O Sr Ho Ho O Sr O O O O O Sr Sr O O Sr O Sr", "tags": "00001001110001000001110011011001110110111000011011000011100110111100100022121212221221212222211121112112212222112212212112211122222111111211111111111111111111111", "positions_angstrom": [[8.664, 9.329, 6.235], [10.185, 8.838, 6.174], [7.684, 6.596, 6.088], [7.259, 2.282, 8.514], [8.937, 8.526, 11.241], [2.057, 10.131, 6.156], [5.978, 1.662, 7.72], [3.223, 7.888, 12.175], [3.322, 7.806, 9.729], [2.778, 2.37, 9.127], [9.453, 3.037, 5.241], [3.985, 9.291, 7.631], [4.941, 5.082, 6.261], [10.275, 0.196, 9.442], [10.035, 4.465, 7.49], [1.264, 8.725, 8.219], [8.048, 9.364, 7.755], [1.68, 3.224, 8.287], [7.469, 8.053, 8.554], [4.552, 1.051, 14.696], [4.869, 9.492, 10.197], [2.229, 0.696, 11.749], [6.226, 5.941, 5.745], [8.746, 0.332, 5.624], [5.262, 4.418, 9.279], [3.462, 8.998, 11.045], [8.416, 2.32, 7.398], [9.169, 0.896, 10.447], [4.145, 3.213, 9.334], [5.539, 1.998, 6.174], [4.389, 0.881, 5.904], [3.521, 8.626, 14.633], [10.386, 8.278, 10.5], [7.754, 1.302, 9.709], [3.386, 0.126, 6.945], [2.299, 1.904, 10.633], [0.542, 5.066, 9.877], [2.026, 5.938, 6.108], [8.692, 10.138, 11.414], [6.041, 1.611, 14.451], [6.803, 3.748, 9.012], [6.88, 1.986, 5.251], [7.811, 8.13, 5.486], [4.512, 8.522, 8.932], [0.859, 4.606, 8.404], [9.726, 2.176, 11.189], [9.378, 3.284, 12.448], [1.22, 8.806, 6.598], [4.21, 7.685, 13.565], [5.415, 5.129, 10.687], [9.922, 4.499, 5.861], [8.8, 5.603, 5.466], [1.813, 5.718, 7.709], [5.887, 7.891, 8.413], [0.006, 7.948, 15.723], [-0.005, 4.436, 12.576], [6.683, 2.593, 15.545], [4.932, 5.23, 7.864], [3.539, 5.602, 5.642], [1.944, 9.812, 10.585], [3.652, 10.449, 11.992], [0.9, 5.006, 5.345], [7.056, 0.324, 14.142], [0.7, 9.354, 9.589], [7.912, 7.988, 10.059], [1.046, 9.186, 15.833], [4.967, 3.49, 5.95], [1.839, 7.519, 5.855], [9.383, 8.427, 14.699], [8.409, 1.913, 5.827], [7.998, 6.759, 7.702], [3.024, 1.074, 8.189], [5.435, 5.935, 21.633], [6.547, 4.185, 21.342], [3.893, 0.67, 18.974], [9.268, 0.683, 21.145], [-0.112, 4.12, 17.375], [6.878, 2.436, 23.156], [7.156, 8.287, 16.153], [4.069, 2.433, 23.108], [9.267, 4.178, 21.141], [2.771, 0.682, 22.732], [2.19, 7.467, 18.001], [1.299, 0.682, 21.34], [6.549, 0.687, 21.343], [1.287, 9.454, 17.961], [0.184, 2.432, 21.622], [4.738, 5.936, 19.391], [0.185, 9.432, 21.624], [1.627, 9.433, 23.154], [1.626, 2.435, 23.148], [8.023, 4.182, 22.73], [0.185, 5.931, 21.623], [8.977, 4.147, 18.937], [7.83, 4.057, 17.296], [7.947, 6.058, 18.914], [5.436, 9.437, 21.631], [5.012, 8.029, 17.468], [9.036, 7.648, 19.126], [7.848, 0.673, 17.287], [4.019, 0.685, 21.148], [3.92, 7.827, 19.048], [1.024, 5.878, 17.588], [8.023, 0.685, 22.731], [6.88, 5.934, 23.159], [1.208, 2.43, 17.604], [9.321, 2.433, 23.101], [4.07, 5.934, 23.107], [1.298, 7.682, 21.341], [5.433, 2.436, 21.632], [0.526, 6.4, 15.592], [2.707, 2.328, 19.003], [2.772, 7.682, 22.733], [2.769, 4.182, 22.732], [9.042, 0.703, 18.993], [9.266, 7.681, 21.141], [4.069, 9.432, 23.104], [2.618, 10.855, 17.298], [1.626, 5.932, 23.153], [0.018, 0.646, 17.634], [5.217, 2.383, 19.501], [8.025, 7.683, 22.732], [6.879, 9.439, 23.158], [-0.105, 2.469, 19.421], [3.97, 4.016, 18.99], [2.397, 4.535, 17.807], [4.018, 7.683, 21.148], [9.321, 5.931, 23.098], [4.018, 4.183, 21.149], [1.298, 4.184, 21.336], [9.321, 9.428, 23.1], [7.184, 5.927, 14.414], [-0.079, 9.39, 19.519], [5.254, 9.488, 19.495], [2.698, 9.515, 19.41], [6.415, 9.534, 17.6], [0.026, 5.963, 19.386], [6.547, 7.686, 21.348], [6.541, 2.445, 17.594], [7.419, 7.875, 14.263], [1.247, 2.034, 15.723], [7.884, 2.413, 19.217], [5.096, 3.886, 17.418], [7.884, 9.268, 18.978], [8.729, 5.421, 10.284], [2.649, 10.733, 15.017], [6.01, 4.654, 12.842], [-0.44, 7.846, 17.34], [9.442, 0.589, 15.224], [5.861, 2.521, 13.034], [9.167, 2.491, 13.798], [5.284, 0.707, 17.48], [8.572, 7.566, 12.41], [1.384, 0.674, 13.053], [6.232, 5.956, 16.999], [1.967, 5.55, 12.058], [4.261, 6.039, 13.549], [8.0, 4.063, 11.979], [9.174, 4.413, 15.232], [5.726, 8.253, 13.146], [6.097, 10.756, 11.999]]}, "notes_on_the_results": {"known_limit": "Where our DFT code holds a lanthanide's 4f shell in the core, it uses pslibrary's PAW files with an added f projector. That projector was set by agreement with VASP, so a repeat in VASP isn't wholly independent. "}, "run_times": ["melt and quench of 2 cells with the learned potential PET-MAD, 64 runs (161 atoms): 2,515 to 6,656 s each on 4 vCPUs (AMD EPYC, Intel Xeon).", "r²SCAN relaxation in our DFT code, 128 runs (161 atoms): 128 to 1,848 s each on 16 vCPUs (AMD EPYC, Intel Xeon).", "HSE06 single point in our DFT code, 4 runs (161 atoms): 502 to 836 s each on 16 vCPUs (AMD EPYC, Intel Xeon)."]}